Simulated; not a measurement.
{"formula": "GdCoOs", "space_group": "Imma", "property": "band gap", "method": {"name": "HSE06, without phonons or spin–orbit coupling", "program": "dft", "known_error": "In our tests HSE06 closed several narrow gaps, of up to 0.3 eV, and an optical one of 0.75 eV. A zero can also be false where the real crystal has a lower symmetry."}, "notes": ["The remaining notes are on the crystal's structure and ground state.", "r²SCAN can give a metal moments that are too large, or that the real one lacks, and can choose the wrong order."], "values": {"band_gap_eV": 0.0}, "structure": {"cell": {"a": 5.087, "b": 5.277, "c": 7.639}, "sites": [["Gd", "4e", 0, 0.25, 0.6206], ["Co", "4a", 0, 0, 0], ["Os", "4c", 0.25, 0.25, 0.25]], "relaxed_in": "r²SCAN", "starting_structure": "a calculated one, made by putting other elements into a structure from the Materials Project or the Crystallography Open Database and relaxing it with the learned potential PET-OMat"}, "ground_state": {"method": "r²SCAN", "program": "dft", "energy_above_hull_meV_per_atom": 0, "band_gap_eV": 0.0, "band_gap_with_spin_orbit_eV": 0.0, "magnetic_order": "ferrimagnetic"}, "notes_on_the_results": {"notes": ["Neither spin has a gap at the Fermi level in HSE06."]}, "run_times": {"this_property": ["HSE06 single point with band energies, 2 runs (6 atoms, 180 k-points, bands at 8 k-points, spin-polarised): 31 to 66 s each on 16 vCPUs.", "PBEsol+U single point, 2 runs (6 atoms, 3×3×3 k-mesh, spin-polarised): 5 to 6 s each on 4 vCPUs (AMD EPYC).", "PBEsol+U search for the lowest filling of the orbitals (6 atoms, 3×3×3 k-mesh, spin-polarised, light settings): 6 s on 4 vCPUs (AMD EPYC).", "Together these used 27 vCPU-minutes."]}}